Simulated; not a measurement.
{"series": "surface segregation, as the face changes (dopant: Ge; crystal: Si; cover: none)", "what_changes": "the face", "about": "These values are gathered from the members' own records, and the series may have further members that aren't given here. A pair of members is compared in the methods that have both. The methods disagree on it if two put it in opposite orders, each by more than any stated margin, and it's otherwise too close to tell if one is within that margin. Signs are counted likewise. A percentage is null where the mean size is within the margin. Agreement between methods doesn't show that they're right.", "quantities": [{"quantity": "the segregation energy from a deep layer to the lowest site in the outermost layer of the atoms that it replaces, with any cover left in place, in eV", "methods_and_checks": ["Plane-wave PAW DFT on slabs in the DFT code, with no zero-point terms. The structures were relaxed with r²SCAN+rVV10, and any other method is a single point on those. This sort of step missed our check against measurements. Against 6 measured segregation enthalpies on Si(001) and Ge(001), r²SCAN+rVV10 was off by 0.29 eV on average (53% of their mean size), and too low in 4. On the same structures the error was 0.30 eV (53%) in HSE06-D3(BJ), 0.26 eV (47%) in rev-vdW-DF2, 0.28 eV (51%) in RPBE. Of 9 differences over 0.3 eV between those cases, r²SCAN+rVV10 had the right sign in 8, and was off by 0.39 eV (72%) on average. The references are all one laboratory's, from growth that may not have reached equilibrium, and no compound was checked. RPBE has no dispersion term, so can put a state that dispersion binds, as it does a large adsorbed molecule, far too high. The methods' agreement is therefore also counted without it. "], "members": [{"member": "(001)-2×1", "r²SCAN+rVV10": -0.34, "HSE06-D3(BJ)": -0.33, "rev-vdW-DF2": -0.41, "RPBE": -0.43}, {"member": "(111)-2×2 with adatoms", "r²SCAN+rVV10": -0.31, "HSE06-D3(BJ)": -0.34, "rev-vdW-DF2": -0.41, "RPBE": -0.42}], "agreement": {"margin": 0.03, "all methods but RPBE": {"on_each_member's_sign": {"agree": 2, "disagree": 0}, "on_each_pair's_order": {"agree": 0, "disagree": 0, "too_close_to_tell": 1}}, "all methods": {"on_each_member's_sign": {"agree": 2, "disagree": 0}, "on_each_pair's_order": {"agree": 0, "disagree": 0, "too_close_to_tell": 1}}, "HSE06-D3(BJ) against r²SCAN+rVV10": {"on_each_member's_sign": {"agree": 2, "disagree": 0}, "on_each_pair's_order": {"agree": 0, "disagree": 0, "too_close_to_tell": 1}, "mean_difference": -0.01, "mean_absolute_difference_as_percent_of_the_mean_size": 6.2, "mean_absolute_difference_in_changes_between_members_as_percent_of_their_mean_size": 133.3}, "rev-vdW-DF2 against r²SCAN+rVV10": {"on_each_member's_sign": {"agree": 2, "disagree": 0}, "on_each_pair's_order": {"agree": 0, "disagree": 0, "too_close_to_tell": 1}, "mean_difference": -0.085, "mean_absolute_difference_as_percent_of_the_mean_size": 26.2, "mean_absolute_difference_in_changes_between_members_as_percent_of_their_mean_size": 100.0}, "RPBE against r²SCAN+rVV10": {"on_each_member's_sign": {"agree": 2, "disagree": 0}, "on_each_pair's_order": {"agree": 0, "disagree": 0, "too_close_to_tell": 1}, "mean_difference": -0.1, "mean_absolute_difference_as_percent_of_the_mean_size": 30.8, "mean_absolute_difference_in_changes_between_members_as_percent_of_their_mean_size": 66.7}}}, {"quantity": "the segregation energy from a deep layer to the lowest site in the second outermost layer of the atoms that it replaces, with any cover left in place, in eV", "methods_and_checks": ["Plane-wave PAW DFT on slabs in the DFT code, with no zero-point terms. The structures were relaxed with r²SCAN+rVV10, and any other method is a single point on those. This sort of step missed our check against measurements. Against 6 measured segregation enthalpies on Si(001) and Ge(001), r²SCAN+rVV10 was off by 0.29 eV on average (53% of their mean size), and too low in 4. On the same structures the error was 0.30 eV (53%) in HSE06-D3(BJ), 0.26 eV (47%) in rev-vdW-DF2, 0.28 eV (51%) in RPBE. Of 9 differences over 0.3 eV between those cases, r²SCAN+rVV10 had the right sign in 8, and was off by 0.39 eV (72%) on average. The references are all one laboratory's, from growth that may not have reached equilibrium, and no compound was checked. RPBE has no dispersion term, so can put a state that dispersion binds, as it does a large adsorbed molecule, far too high. The methods' agreement is therefore also counted without it. "], "members": [{"member": "(001)-2×1", "r²SCAN+rVV10": -0.01, "HSE06-D3(BJ)": -0.02, "rev-vdW-DF2": -0.05, "RPBE": -0.04}, {"member": "(111)-2×2 with adatoms", "r²SCAN+rVV10": -0.31, "HSE06-D3(BJ)": -0.28, "rev-vdW-DF2": -0.35, "RPBE": -0.36}], "agreement": {"margin": 0.03, "all methods but RPBE": {"on_each_member's_sign": {"agree": 1, "disagree": 0, "too_close_to_tell": 1}, "on_each_pair's_order": {"agree": 1, "disagree": 0}}, "all methods": {"on_each_member's_sign": {"agree": 1, "disagree": 0, "too_close_to_tell": 1}, "on_each_pair's_order": {"agree": 1, "disagree": 0}}, "HSE06-D3(BJ) against r²SCAN+rVV10": {"on_each_member's_sign": {"agree": 1, "disagree": 0, "too_close_to_tell": 1}, "on_each_pair's_order": {"agree": 1, "disagree": 0}, "mean_difference": 0.01, "mean_absolute_difference_as_percent_of_the_mean_size": 12.5, "mean_absolute_difference_in_changes_between_members_as_percent_of_their_mean_size": 13.3}, "rev-vdW-DF2 against r²SCAN+rVV10": {"on_each_member's_sign": {"agree": 1, "disagree": 0, "too_close_to_tell": 1}, "on_each_pair's_order": {"agree": 1, "disagree": 0}, "mean_difference": -0.04, "mean_absolute_difference_as_percent_of_the_mean_size": 25.0, "mean_absolute_difference_in_changes_between_members_as_percent_of_their_mean_size": 0.0}, "RPBE against r²SCAN+rVV10": {"on_each_member's_sign": {"agree": 1, "disagree": 0, "too_close_to_tell": 1}, "on_each_pair's_order": {"agree": 1, "disagree": 0}, "mean_difference": -0.04, "mean_absolute_difference_as_percent_of_the_mean_size": 25.0, "mean_absolute_difference_in_changes_between_members_as_percent_of_their_mean_size": 6.7}}}]}